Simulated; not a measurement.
{"formula": "AgIrVO6", "space_group": "P-31c", "property": "Mössbauer parameters", "of": {"nucleus": "193Ir"}, "method": {"name": "r²SCAN", "program": "dft", "known_error": "These runs use the DFT code's usual PAW data, as the ground state did."}, "notes": ["The hyperfine field rests on the calculated magnetic order, leaves out its orbital and dipolar parts, which can be as large, and isn't given as a value. It has hardly been tested at this nucleus, and may be several times off.", "Spin–orbit coupling is left out, which can move the gradients at and beside Ir. In our tests it moved some heavy elements' by next to nothing, and Bi's in Bi₂Se₃ by over half.", "The gradients are those of the magnetic state, whose order, uneven filling of the orbitals or slight distortion can give a site a gradient or an asymmetry that the structure's symmetry forbids.", "The gradient at Ir depends on how its open d shell is filled, which spin–orbit coupling, left out here, can change. In our tests on four salts of Fe with nearly degenerate d orbitals, the splittings were mostly 1.6 to 3 times too large.", "The line was fitted to shifts from −2.26 to +0.26 mm/s, so one outside that range may be further off.", "The remaining notes are on the crystal's structure and ground state.", "Without a U, r²SCAN can turn an insulating oxide or halide with moments into a metal.", "The magnetic orders were compared without spin–orbit coupling, which is strong on Ir, and can change which is lowest.", "r²SCAN can give a metal moments that are too large, or that the real one lacks, and can choose the wrong order."], "caution": "The crystal's structure or ground state is in some doubt; see the notes after the results.", "structure": {"cell": {"a": 5.063, "c": 9.435}, "sites": [["Ag", "2b", 0, 0, 0], ["Ir", "2c", "1/3", "2/3", 0.25], ["V", "2d", "2/3", "1/3", 0.25], ["O", "12i", 0.0072, 0.3778, 0.6395]], "relaxed_in": "r²SCAN", "starting_structure": "a calculated one from the Alexandria database"}, "values": {"sites": {"Ir": {"isomer_shift_mm_per_s": 0.37, "quadrupole_splitting_mm_per_s": 1.3, "Vzz_1e21_V_per_m2": 8.43, "asymmetry": 0.04, "Vzz_axis": "at 54° to its shortest bond (to O)", "contact_hyperfine_field_T": null}}}, "ground_state": {"method": "r²SCAN", "program": "dft", "energy_above_hull_meV_per_atom": 102, "magnetic_order": "antiferromagnetic"}, "notes_on_the_results": {"notes": ["The parameters are for atoms at rest. Velocities are for the γ ray of 73 keV. The splitting has the sign of eQVzz, for the ground level's tabulated quadrupole moment Q of +751 mb (Stone, IAEA, INDC(NDS)-0833, 2021).", "At Ir the calculation gives a contact hyperfine field of size 61.1 T.", "By Löwdin's projections in the DFT code, Ir's d orbitals hold 6.65 electrons, and dxy + dx²−y² − (dxz + dyz)/2 − dz² is +0.06, with z along the axis of Vzz. These counts move charge from anions to cations, so they compare only between sites with like neighbours, and to about 0.03 electron. A positive imbalance makes Vzz more positive, but uneven p orbitals, which aren't counted, often outweigh it.", "The isomer shift is against Ir metal, from the density at the nucleus by a straight line that is fitted to the measured shifts of 7 sites. So few sites make the known error itself unsure, and five of them are complex ions, which we calculated in salts of our own choice.", "The remaining notes are on the crystal's structure and ground state.", "In its magnetic order, a distortion shifts atoms by up to 0.03 Å, which is averaged out in the structure that is given."]}, "run_times": {"this_property": ["r²SCAN single point with electric field gradients (36 atoms, 250 k-points, spin-polarised): 3.6 min on 16 vCPUs (Intel Xeon).", "r²SCAN single point with electric field gradients on a coarser k-mesh as a check (36 atoms, 128 k-points, spin-polarised): 66 s on 16 vCPUs (Intel Xeon).", "r²SCAN single point (36 atoms, 300 k-points, spin-polarised): 2.9 min on 16 vCPUs (Intel Xeon).", "Together these used 2.0 vCPU-hours."]}}